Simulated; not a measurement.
{"formula": "SrCa6Zn2", "space_group": "C2/m", "property": "Bader charges", "method": {"name": "r²SCAN, with Bader's analysis of the density", "program": "our DFT code", "known_error": "In our tests on over 100 crystals, our DFT code's and VASP's mean charges of an element differed by 0.01 e in the median, and by about 0.3 e at most, in perchlorates, where our DFT code's match a calculation with all the electrons."}, "notes": ["Sites are numbered by element in the order of the structure's list, and are given only where an element's atoms differ by 0.05 e or more.", "A Bader charge is not an oxidation state: in a salt it's usually smaller, and in an alloy it also counts how the atoms share the space.", "Our own script averages the atoms' charges, and gives any maximum of the density on a bond between two like atoms of a non-metal or metalloid to those atoms.", "Electrons between the atoms, as in an electride, count as an atom's unless the density has a maximum there."], "structure": {"cell": {"a": 13.582, "b": 3.837, "c": 13.269, "beta": 111.04}, "sites": [["Sr", "2a", 0, 0, 0], ["Ca", "4i", 0.0422, 0, 0.313], ["Ca", "4i", 0.2983, 0, 0.1323], ["Ca", "4i", 0.3298, 0, 0.4126], ["Zn", "4i", 0.3289, 0, 0.7766]], "relaxed_in": "r²SCAN", "starting_structure": "a calculated one from the Alexandria database"}, "values": {"mean_charges_e": {"Sr": 1.11, "Ca": 0.82, "Zn": -3.01}, "charges_of_unlike_sites_e": {"Ca1": 0.87, "Ca2": 0.61, "Ca3": 0.98}, "mean_basin_volumes_Å3": {"Sr": 27.3, "Ca": 26.9, "Zn": 66.8}}, "ground_state": {"method": "r²SCAN", "program": "our DFT code", "energy_above_hull_meV_per_atom": 41, "magnetic_order": "none"}, "run_times": {"this_property": ["Our DFT code, r²SCAN single point with Bader charges (9 atoms, 320 k-points): 11 s on 16 vCPUs (AMD EPYC)."]}}